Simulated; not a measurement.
{"formula": "SrFe2As2", "space_group": "I4/mmm", "property": "the optical frequencies, with the atoms that move in each", "method": {"name": "lattice dynamics at Γ, starting from the crystal as relaxed in r²SCAN+D4", "program": "our DFT code", "run_in": "r²SCAN+D4", "as_run": ["Our DFT code calculated the vibrations at Γ from displacements in r²SCAN+D4, for the relaxed crystal, in its magnetic order and averaged over that order's domains."], "in_general": "The harmonic frequencies at the zone centre of the primitive cell are calculated in the ground state's own method and magnetic order, for a metal or an insulator. They leave out the longitudinal shift, anharmonicity and the rest of the zone, so they can't show that a crystal is stable. Against 15 or more crystals' measurements, r²SCAN's and HSE06's highest frequency was typically 2 or 3% off, more if soft. Our DFT code gives the force constants, or VASP the forces on displaced atoms, from which our own scripts take them. The scripts impose the crystal's symmetry and the acoustic sum rule, and find the modes."}, "notes": ["Our DFT code calculated the vibrations at Γ from displacements in r²SCAN+D4, for the relaxed crystal, in its magnetic order and averaged over that order's domains."], "values": {"lowest_optical_vibration_at_Γ_in_cm⁻¹": 99, "highest_vibration_at_Γ_without_the_longitudinal_shift_in_cm⁻¹": 261}, "structure": {"cell": {"a": 3.958, "c": 12.589}, "sites": [["Sr", "2a", 0, 0, 0], ["Fe", "4d", 0, 0.5, 0.25], ["As", "4e", 0, 0, 0.3616]], "relaxed_in": "r²SCAN+D4", "starting_structure": "a measured one from the Crystallography Open Database"}, "notes_on_the_results": {"notes": ["Optical vibrations at Γ in cm⁻¹, each with the element that has the largest share of its kinetic energy: 99 (×2, 75% Sr), 106 (74% Sr), 112 (×2, 68% As), 194 (100% As), 206 (100% Fe), 239 (×2, 53% Fe), 255 (61% Fe), 261 (×2, 68% Fe).", "Each element's frequency in cm⁻¹, if one of its atoms moved in every primitive cell, all in step, with the other atoms held, as a root mean square over sites and directions: Sr 89, Fe 203 and As 174. That leaves out the forces between an atom and its own copies, the nearest 4.0 Å away, so an atom that moved alone could be far faster. The root mean square of all the frequencies at Γ, with the three acoustic ones as zero, is 173 cm⁻¹."]}, "run_times": {"this_calculation": ["Our DFT code, r²SCAN+D4 finite-difference Γ-point phonons with their ground state (10 atoms, 504 k-points, spin-polarised): 16 min on 16 vCPUs (Intel Xeon)."]}}